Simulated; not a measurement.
{"material": "amorphous Si₆₅Ca₂₄Al₁₁ oxynitride with 37% N", "family": "silicate glasses and oxynitrides", "design": {"base": "Si", "second": "Al", "second_percent": 11, "third": "Ca", "third_percent": 24, "fourth": null, "fourth_percent": 0, "nitrogen": 37}, "nominal_atomic_percent": {"Al": 4.51, "Ca": 9.84, "N": 21.83, "O": 37.17, "Si": 26.65}, "method": "One cell of this glass, which learned potentials quenched from the melt and DFT then relaxed. One cell's values scatter about the glass's. Springs kept the hot anions from pairing. So fast a quench leaves more disorder than a real glass has, and the composition may really crystallise or unmix. VASP then calculated the cells in r²SCAN+rVV10 at one k-point, without spin. A learned potential proposes how the ions follow a strain or a field, and directions in which it slides are pinned. That can leave one cell's modulus a fifth too high. The moduli are Voigt's averages, an upper bound. Neighbours are counted within 1.32 times the cation's usual distance to its three nearest anions, and their means are over the cations. The mean bond length averages each kind of bond's median. The formation energy is from the elements' crystals and molecules, with no correction. The electrons' responses are plain r²SCAN's. The spectrum is of independent electrons on a finer mesh, with the empty bands raised by HSE06's shift. Tauc's line is fitted where α is 30,000 to 200,000 per cm, and no gap is given where it ends well below the cells' lowest transitions. The index is at 633 nm, from ε∞ in a finite field, with that spectrum's dispersion.", "check_against_measurements": {"summary": "Against measurements on dense films and bulk glasses of oxides and oxynitrides, this method's mean error, and its root-mean-square error in a change, were: density 1% low and 5% (45 cases); Young's modulus 18% low and 21% (29 cases); index 1% high and 3% (34 cases); dielectric constant κ 3% low and 37% (76 cases); Tauc gap 13% low and 23% (31 cases, and 1 with no value). Over amorphous materials of all sorts, they were 1% high and 2% for 50 bond lengths, and 1% high and 13% for 53 coordination numbers. No formation energy or thermal conductivity was compared.", "properties": {"density": {"bar": "met", "least_change_taken_as_resolved": "12%"}, "Young's modulus": {"bar": "missed, with an error in a change of 21% (23% among films), against a bar of 11% and 64% for predicting no change", "least_change_taken_as_resolved": "26%"}, "refractive index": {"bar": "missed, with an error in a change of 4.1% among films, against a bar of 3.5% and 19% for predicting no change", "least_change_taken_as_resolved": "7%"}, "dielectric constant κ": {"bar": "missed, with an error in a change of 37% (45% among films), against a bar of 15% and 90% for predicting no change", "least_change_taken_as_resolved": "57%"}, "Tauc gap": {"bar": "missed, with an error in a change of 23%, against a bar of 9% and 39% for predicting no change", "least_change_taken_as_resolved": "26%"}, "mean bond length": {"bar": "missed, with an error in a change of 2.7% among films, against a bar of 2% and 22% for predicting no change", "least_change_taken_as_resolved": "4%"}, "mean coordination number": {"bar": "missed, with an error in a change of 13% (15% among films), against a bar of 10% and 69% for predicting no change", "least_change_taken_as_resolved": "17%"}}}, "atoms_in_the_cell": {"Al": 4, "Ca": 10, "N": 22, "O": 37, "Si": 27}, "density_g_per_cm3": 2.797, "youngs_modulus_gpa": 100.46, "mean_coordination": 4.683, "mean_bond_length_angstrom": 1.986, "formation_energy_ev_per_atom": -2.353, "bulk_modulus_gpa": 82.363, "shear_modulus_gpa": 38.737, "failures": [], "structure_from_the_learned_potential": {"cubic_cell_side_angstrom": 10.893, "positions_angstrom": {"Al": [[8.585, 4.973, 2.274], [7.81, 6.165, 7.022], [3.713, 0.395, 2.833], [4.837, 6.352, 2.679]], "Ca": [[4.863, 0.969, 10.507], [5.703, 9.37, 8.147], [10.738, 6.119, 4.843], [2.341, 6.069, 8.471], [2.291, 8.326, 2.394], [0.4, 0.422, 5.813], [3.85, 5.269, 5.565], [7.127, 7.072, 10.687], [9.608, 2.104, 0.193], [6.956, 0.038, 4.494]], "N": [[3.61, 10.435, 9.016], [1.005, 8.309, 4.489], [4.531, 0.794, 4.501], [1.623, 3.943, 7.669], [5.496, 3.248, 5.647], [1.701, 1.175, 7.829], [9.662, 7.64, 2.915], [5.308, 9.295, 5.686], [5.064, 7.609, 1.312], [7.808, 9.712, 6.711], [0.782, 10.337, 9.844], [2.662, 10.089, 6.159], [9.328, 7.233, 6.698], [2.798, 8.678, 0.12], [6.577, 9.436, 10.806], [4.949, 7.329, 9.414], [8.201, 2.308, 4.928], [9.933, 0.474, 7.71], [7.317, 1.331, 0.24], [7.558, 7.67, 4.84], [9.408, 8.901, 8.911], [7.077, 9.095, 2.636]], "O": [[9.634, 4.31, 3.584], [7.803, 4.735, 6.067], [4.298, 1.206, 7.096], [2.713, 0.552, 0.485], [4.885, 4.588, 2.887], [8.194, 3.535, 1.374], [10.25, 1.567, 3.443], [4.429, 5.177, 7.777], [3.536, 9.585, 3.566], [1.591, 4.931, 5.141], [0.22, 2.202, 9.458], [0.717, 1.728, 1.291], [0.271, 6.744, 8.781], [5.044, 6.836, 4.356], [7.34, 6.211, 2.596], [3.058, 6.027, 0.008], [7.091, 5.856, 8.656], [0.82, 6.311, 1.601], [2.831, 2.738, 5.507], [6.111, 7.004, 6.827], [1.972, 0.788, 3.378], [9.542, 9.564, 4.809], [4.957, 10.607, 1.677], [5.56, 3.358, 0.606], [3.618, 2.207, 1.912], [2.663, 7.258, 6.48], [7.524, 0.017, 8.938], [9.234, 5.918, 0.888], [3.04, 6.172, 2.575], [10.519, 8.276, 0.435], [9.264, 10.576, 0.057], [6.175, 2.287, 2.649], [0.543, 8.83, 7.091], [0.067, 2.842, 5.507], [2.656, 2.687, 10.068], [1.962, 3.918, 1.243], [0.064, 10.12, 2.584]], "Si": [[10.573, 8.933, 3.696], [0.32, 0.663, 8.71], [7.841, 7.717, 3.154], [7.629, 10.695, 10.576], [10.4, 7.823, 7.945], [3.979, 7.503, 10.805], [8.712, 10.277, 7.977], [6.92, 2.56, 1.192], [4.015, 10.104, 5.037], [2.237, 5.5, 1.337], [9.7, 2.834, 4.386], [5.897, 7.808, 5.328], [2.26, 2.279, 0.768], [5.482, 6.221, 8.294], [10.283, 9.454, 10.27], [1.674, 2.69, 8.717], [3.078, 0.194, 7.57], [4.335, 2.041, 5.648], [7.109, 3.378, 5.565], [0.573, 0.809, 2.658], [8.606, 8.574, 5.836], [4.908, 3.219, 2.137], [1.501, 3.603, 6.02], [10.281, 7.023, 1.387], [5.866, 9.227, 1.47], [2.482, 10.125, 10.277], [1.793, 8.518, 6.035]]}}, "structure_relaxed_by_dft": {"cubic_cell_side_angstrom": 10.876, "positions_angstrom": {"Al": [[8.561, 4.967, 2.271], [7.805, 6.15, 7.023], [3.703, 0.39, 2.818], [4.853, 6.347, 2.677]], "Ca": [[4.848, 0.997, 10.481], [5.711, 9.377, 8.164], [10.714, 6.099, 4.83], [2.344, 6.068, 8.466], [2.292, 8.31, 2.39], [0.422, 0.41, 5.781], [3.841, 5.248, 5.53], [7.123, 7.078, 10.659], [9.589, 2.117, 0.172], [6.948, 0.037, 4.5]], "N": [[3.611, 10.421, 9.012], [1.002, 8.289, 4.482], [4.517, 0.791, 4.486], [1.614, 3.955, 7.656], [5.493, 3.238, 5.651], [1.711, 1.181, 7.806], [9.638, 7.624, 2.909], [5.308, 9.293, 5.693], [5.062, 7.6, 1.299], [7.787, 9.684, 6.704], [0.783, 10.327, 9.822], [2.657, 10.062, 6.15], [9.319, 7.215, 6.693], [2.774, 8.652, 0.117], [6.564, 9.428, 10.768], [4.932, 7.332, 9.386], [8.192, 2.28, 4.95], [9.934, 0.463, 7.662], [7.282, 1.342, 0.222], [7.546, 7.654, 4.832], [9.388, 8.887, 8.904], [7.057, 9.09, 2.632]], "O": [[9.603, 4.301, 3.59], [7.807, 4.717, 6.073], [4.312, 1.176, 7.078], [2.702, 0.549, 0.498], [4.888, 4.581, 2.923], [8.183, 3.523, 1.387], [10.227, 1.559, 3.441], [4.419, 5.167, 7.751], [3.539, 9.559, 3.561], [1.586, 4.927, 5.122], [0.217, 2.208, 9.43], [0.706, 1.73, 1.281], [0.262, 6.724, 8.797], [5.03, 6.846, 4.351], [7.308, 6.204, 2.588], [3.063, 6.009, 0.004], [7.078, 5.845, 8.653], [0.824, 6.308, 1.603], [2.834, 2.736, 5.508], [6.109, 6.994, 6.822], [1.963, 0.774, 3.365], [9.524, 9.549, 4.8], [4.935, 10.593, 1.654], [5.544, 3.376, 0.626], [3.607, 2.204, 1.922], [2.668, 7.236, 6.469], [7.523, 0.046, 8.908], [9.213, 5.911, 0.883], [3.05, 6.16, 2.571], [10.51, 8.275, 0.441], [9.249, 10.584, 0.047], [6.164, 2.268, 2.655], [0.552, 8.795, 7.089], [0.071, 2.831, 5.499], [2.658, 2.678, 10.051], [1.951, 3.91, 1.24], [0.052, 10.101, 2.574]], "Si": [[10.552, 8.914, 3.689], [0.323, 0.666, 8.68], [7.822, 7.711, 3.145], [7.612, 10.695, 10.546], [10.382, 7.803, 7.947], [3.971, 7.495, 10.787], [8.704, 10.266, 7.954], [6.906, 2.556, 1.196], [4.014, 10.087, 5.031], [2.239, 5.491, 1.336], [9.68, 2.822, 4.392], [5.891, 7.803, 5.329], [2.256, 2.269, 0.767], [5.469, 6.214, 8.275], [10.267, 9.45, 10.256], [1.677, 2.696, 8.698], [3.079, 0.185, 7.56], [4.336, 2.03, 5.641], [7.107, 3.36, 5.576], [0.56, 0.806, 2.646], [8.595, 8.554, 5.83], [4.896, 3.215, 2.163], [1.499, 3.6, 6.01], [10.266, 7.015, 1.381], [5.856, 9.219, 1.451], [2.477, 10.106, 10.268], [1.793, 8.496, 6.023]]}}, "run_times": ["melt and quench on the learned potential PET-MAD-S 1.6 (with VASP's single points, to correct its pressure), 6 runs (97 to 105 atoms): 6,339 to 7,183 s each on 4 vCPUs (AMD EPYC).", "r²SCAN+rVV10 relaxation in VASP, 6 runs (97 to 105 atoms): 222 to 862 s each on 16 vCPUs (AMD EPYC).", "r²SCAN response to a field in VASP, 4 runs (97 to 100 atoms): 1,238 to 1,525 s each on 16 vCPUs (AMD EPYC).", "r²SCAN+rVV10 force constants in VASP, 4 runs (97 to 100 atoms): 597 to 693 s each on 16 vCPUs (AMD EPYC).", "r²SCAN+rVV10 elastic constants in VASP, 6 runs (97 to 105 atoms): 433 to 1,374 s each on 16 vCPUs (AMD EPYC, Intel Xeon).", "HSE06 levels in VASP, 4 runs (97 to 100 atoms): 111 to 212 s each on 16 vCPUs (AMD EPYC).", "r²SCAN optical spectrum in VASP, 4 runs (97 to 100 atoms): 515 to 1,056 s each on 16 vCPUs (AMD EPYC, Intel Xeon)."]}